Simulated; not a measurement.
{"formula": "ScAl", "space_group": "Pm-3m", "property": "relaxed structure and ground state", "method": {"name": "r²SCAN+D3", "program": "dft", "in_general": "The crystal is relaxed with density functional theory in a plane-wave PAW code, using r²SCAN+D3, with spin. That is r²SCAN, a meta-GGA functional, with the D3(BJ) correction for dispersion forces. DFT starts from a learned potential's guess (PET-MAD or PET-OMat) where that lies near the starting structure, and from the starting structure too where the guess goes far. A few collinear magnetic orders are tried wherever a moment survives, and the relaxation keeps the starting symmetry unless such an order lowers it. All this is at 0 K, for perfectly ordered crystals, without zero-point energy, spin–orbit coupling or a Hubbard U. D3 adds an attraction between pairs of atoms, whose strength goes by their elements and their numbers of neighbours. It is used with Becke–Johnson damping and without its three-body term. D4 has one, but its pair terms differ too, since they depend on charges and have other fitted numbers. In the binding between layers, chains or molecules, that difference outweighed the triples in about half of 38 crystals that we compared. For some elements the pairs' strength can change abruptly with the number of neighbours, which put steps of up to 75 meV per atom in the energies of their measured crystals as we scaled the cells. Such steps turned up with Cr, Mn, Fe, Co, Ni, Ge, Mo, Tc, Ru, Pd, In, Sn, W, Re, Tl and Pb, though seldom with some of them."}, "values": {"volume_Å3_per_atom": 18.77, "density_g_per_cm3": 3.18, "formation_energy_eV_per_atom": -0.483, "band_gap_eV": 0.0, "magnetic_order": "none"}, "structure": {"cell": {"a": 3.348}, "sites": [["Sc", "1a", 0, 0, 0], ["Al", "1b", 0.5, 0.5, 0.5]], "relaxed_in": "r²SCAN+D3", "starting_structure": "a calculated one from the Materials Project", "before_relaxation": {"space_group": "Pm-3m", "cell": {"a": 3.37}, "sites": [["Sc", "1a", 0, 0, 0], ["Al", "1b", 0.5, 0.5, 0.5]]}}, "notes_on_the_results": {"notes": ["Relaxed ScAl: space group Pm-3m, 2 atoms in the primitive cell, 18.77 Å³ per atom, 3.18 g/cm³", "Neighbours: Sc has 8 Al at 2.90 Å and 6 Sc at 3.35 Å. Al has 8 Sc at 2.90 Å [cube]. The shortest Al–Al distance is 3.35 Å.", "Formation energy: −0.483 eV per atom, from hcp Sc (space group P6_3/mmc, ferromagnetic in r²SCAN+D3, unlike the real metal; the moments lower it by about 40 meV per atom) and fcc Al (space group Fm-3m).", "Magnetism: no moments. No lower state came from starting with parallel or opposed spins. The first, coarse run had moments, which died in the relaxation.", "Band gap (r²SCAN+D3): none, so it is a metal. The density of states at the Fermi level, averaged over about 0.1 eV, is 0.35 per eV per atom."]}, "run_times": {"this_calculation": ["r²SCAN+D3 single point, 9 runs: from 3 s (2 atoms, 256 k-points, spin-polarised) to 6 s (4 atoms, 1,024 k-points, spin-polarised, light settings) on 4 vCPUs (AMD EPYC), summing to 36 s.", "r²SCAN+D3 relaxation, 3 runs (2 atoms, 4 steps): from 5 s (5,488 k-points) to 9 s (2,916 k-points, spin-polarised) on 4 vCPUs (AMD EPYC), summing to 21 s.", "r²SCAN+D3 single point with band energies (2 atoms, 1,372 k-points, bands at 204 k-points): 3 s on 4 vCPUs (AMD EPYC).", "s-dftd3, D3 dispersion energies at several volumes (2 atoms): 1 s on 4 vCPUs (AMD EPYC).", "Together these used 4.1 vCPU-minutes."]}}